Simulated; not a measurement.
{"series": "β-Hydride elimination from X in ReO3X, in the gas", "what_changes": "the ligand X", "about": "These values are gathered from the members' own records, and the series may have further members that aren't given here. A pair of members is compared in the methods that have both. The methods disagree on it if two put it in opposite orders, each by more than any stated margin, and it's otherwise too close to tell if one is within that margin. Signs are counted likewise. A percentage is null where the mean size is within the margin. Agreement between methods doesn't show that they're right.", "quantities": [{"quantity": "the reaction's enthalpy at 298 K, in kJ/mol", "methods_and_checks": ["Single points, in Gaussian bases, on PBE0-D3(BJ) structures, with shared vibrational and spin–orbit terms. CCSD(T) is in a triple-zeta basis, with MP2's correction to quadruple zeta. A member may never have been made. The check that follows covers only the members that are marked as within it. On 16 measured enthalpies of reductive elimination (of H2, CH4, SiH4 or a halogen, mostly from groups 13 and 14), ωB97M-V is off by a mean of 11 kJ/mol (3.7%), and passes the marks that were set beforehand."], "members": [{"member": "ReO3Et (X = Et)", "ωB97M-V": 136.6, "PBE0-D3(BJ)": 156.6, "r²SCAN-D4": 152.1, "ωB97M(2)": 140.9, "CCSD(T)": 135.2}, {"member": "ReO3(OiPr) (X = OiPr, isopropoxo)", "ωB97M-V": 118.3, "PBE0-D3(BJ)": 134.9, "r²SCAN-D4": 143.4, "ωB97M(2)": 128.2, "CCSD(T)": 128.0}], "agreement": {"margin": 4.0, "all methods": {"on_each_member's_sign": {"agree": 2, "disagree": 0}, "on_each_pair's_order": {"agree": 1, "disagree": 0}}, "PBE0-D3(BJ) against ωB97M-V": {"on_each_member's_sign": {"agree": 2, "disagree": 0}, "on_each_pair's_order": {"agree": 1, "disagree": 0}, "mean_difference": 18.3, "mean_absolute_difference_as_percent_of_the_mean_size": 14.4, "mean_absolute_difference_in_changes_between_members_as_percent_of_their_mean_size": 18.6}, "r²SCAN-D4 against ωB97M-V": {"on_each_member's_sign": {"agree": 2, "disagree": 0}, "on_each_pair's_order": {"agree": 1, "disagree": 0}, "mean_difference": 20.3, "mean_absolute_difference_as_percent_of_the_mean_size": 15.9, "mean_absolute_difference_in_changes_between_members_as_percent_of_their_mean_size": 52.5}, "ωB97M(2) against ωB97M-V": {"on_each_member's_sign": {"agree": 2, "disagree": 0}, "on_each_pair's_order": {"agree": 1, "disagree": 0}, "mean_difference": 7.1, "mean_absolute_difference_as_percent_of_the_mean_size": 5.6, "mean_absolute_difference_in_changes_between_members_as_percent_of_their_mean_size": 30.6}, "CCSD(T) against ωB97M-V": {"on_each_member's_sign": {"agree": 2, "disagree": 0}, "on_each_pair's_order": {"agree": 1, "disagree": 0}, "mean_difference": 4.15, "mean_absolute_difference_as_percent_of_the_mean_size": 4.4, "mean_absolute_difference_in_changes_between_members_as_percent_of_their_mean_size": 60.7}}}, {"quantity": "the saddle point's enthalpy over the separate reactants at 298 K, in kJ/mol", "methods_and_checks": ["Single points, in Gaussian bases, on PBE0-D3(BJ) structures, with shared vibrational and spin–orbit terms. CCSD(T) is in a triple-zeta basis, with MP2's correction to quadruple zeta. A member may never have been made. The check that follows covers only the members that are marked as within it. A check on 9 measured activation energies (of β-hydride elimination from alkyls of B, Al and Ga, and of the decay of SiH4, Si2H6 and GeH4) missed its marks, as only 5 gave a saddle in PBE0. With ωB97M-V added for such saddles, 9 of the same cases give one, and ωB97M-V is off by a mean of 10 kJ/mol (6.3%), and most on Si2H6, whose saddle lies under its products. Its changes between like molecules are 83% off, and too few are clear for a verdict."], "members": [{"member": "ReO3Et (X = Et)", "ωB97M-V": 263.6, "PBE0-D3(BJ)": 253.1, "r²SCAN-D4": 241.9, "ωB97M(2)": 250.7, "CCSD(T)": 253.0}, {"member": "ReO3(OiPr) (X = OiPr, isopropoxo)", "ωB97M-V": 209.9, "PBE0-D3(BJ)": 205.9, "r²SCAN-D4": 199.7, "ωB97M(2)": 204.6, "CCSD(T)": 209.4}], "agreement": {"margin": 4.0, "all methods": {"on_each_member's_sign": {"agree": 2, "disagree": 0}, "on_each_pair's_order": {"agree": 1, "disagree": 0}}, "PBE0-D3(BJ) against ωB97M-V": {"on_each_member's_sign": {"agree": 2, "disagree": 0}, "on_each_pair's_order": {"agree": 1, "disagree": 0}, "mean_difference": -7.25, "mean_absolute_difference_as_percent_of_the_mean_size": 3.1, "mean_absolute_difference_in_changes_between_members_as_percent_of_their_mean_size": 12.1}, "r²SCAN-D4 against ωB97M-V": {"on_each_member's_sign": {"agree": 2, "disagree": 0}, "on_each_pair's_order": {"agree": 1, "disagree": 0}, "mean_difference": -16.0, "mean_absolute_difference_as_percent_of_the_mean_size": 6.7, "mean_absolute_difference_in_changes_between_members_as_percent_of_their_mean_size": 21.4}, "ωB97M(2) against ωB97M-V": {"on_each_member's_sign": {"agree": 2, "disagree": 0}, "on_each_pair's_order": {"agree": 1, "disagree": 0}, "mean_difference": -9.1, "mean_absolute_difference_as_percent_of_the_mean_size": 3.8, "mean_absolute_difference_in_changes_between_members_as_percent_of_their_mean_size": 14.2}, "CCSD(T) against ωB97M-V": {"on_each_member's_sign": {"agree": 2, "disagree": 0}, "on_each_pair's_order": {"agree": 1, "disagree": 0}, "mean_difference": -5.55, "mean_absolute_difference_as_percent_of_the_mean_size": 2.3, "mean_absolute_difference_in_changes_between_members_as_percent_of_their_mean_size": 18.8}}}]}